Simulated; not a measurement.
{"formula": "Sr2HgIrO6", "space_group": "R-3", "property": "refractive index and optical absorption", "method": {"name": "r²SCAN by independent particles, moved to HSE06's gap, without excitons, local fields, phonons or spin–orbit coupling", "program": "dft", "known_error": "We have no test on magnets, and in our tests on 54 other crystals with direct gaps over 1.2 eV, it missed the refractive index measured below the gap by 3% on average."}, "notes": ["Spin–orbit coupling, which is left out, may change the gap and this spectrum.", "The onsets share the error of HSE06's gap. In our one test on a magnet of a 4d or 5d metal HSE06's gap was about 2 eV wider than the measured one, and in 44 magnetic insulators of 3d metals it missed by 0.7 eV on average.", "The remaining notes are on the crystal's structure and ground state.", "The magnetic orders were compared without spin–orbit coupling, which is strong on Ir, and can change which is lowest.", "r²SCAN can choose the wrong magnetic order, or give one to a crystal that really has none."], "caution": "Some of these results are doubtful; see the notes after them.", "structure": {"cell": {"a": 5.956, "c": 13.678}, "sites": [["Sr", "6c", 0, 0, 0.2567], ["Hg", "3a", 0, 0, 0], ["Ir", "3b", 0, 0, 0.5], ["O", "18f", 0.0437, 0.4345, 0.2478]], "relaxed_in": "r²SCAN", "starting_structure": "a calculated one from the Alexandria database"}, "values": {"refractive_index_at_long_wavelengths": 2.61, "electronic_permittivity": 6.79, "refractive_index_at_589_nm": 3.49, "refractive_index_at_589_nm_by_polarisation": {"across c": 3.52, "along c": 3.44}, "birefringence_at_long_wavelengths": 0.07, "birefringence_at_589_nm": 0.5, "abbe_number": null, "onset_of_direct_absorption_at_1_per_μm_eV": 1.94, "onset_above_band_gap_eV": 0.28, "onset_of_direct_absorption_at_10_per_μm_eV": 2.08, "direct_absorption_at_589_nm_per_μm": 12, "efficiency_of_an_ideal_solar_cell_0.5_μm_thick_by_direct_absorption_percent": 21.2}, "ground_state": {"method": "r²SCAN", "program": "dft", "energy_above_hull_meV_per_atom": 46, "magnetic_order": "antiferromagnetic"}, "notes_on_the_results": {"notes": ["Every transition is moved up by 0.97 eV, which makes the least direct gap 1.70 eV, as in HSE06. The band gap in HSE06 is 1.66 eV, and without phonons nothing is absorbed between the two.", "The transition across r²SCAN's least direct gap is forbidden or nearly so: its Kane energy 2|p|²/m is under 0.01 eV. No transition at that point up to 3.0 eV higher has a mean Kane energy of 1 eV.", "The polarisations' onsets lie close together: their spread, from where one reaches 1 per μm to where all do, is 0.07 eV.", "Up to 9 eV, the mean ε₂, smoothed by 0.1 eV, has peaks of 5.7 at 2.3 eV, 7.9 at 3.6 eV and 4.6 at 5.4 eV.", "Light of 589 nm lies above the direct gap, so the index there is the real part of a complex one, which we haven't tested and which can change fast with the wavelength. The mean index doesn't rise from 656 nm to 486, where it is 3.16 and 3.09, so it has no Abbe number.", "Sunlight (AM1.5G) offers 23.9 mA/cm² above the band gap of 1.66 eV, of which a film 500 nm thick on a mirror, with no reflection at its front, absorbs 17.1. With only the radiative loss of a perfect absorber with that gap, a film's efficiency would be 21.2%. That is as uncertain as the absorption near the edge.", "The shift exceeds the gap that it corrects, so the strength of the absorption near the edge is uncertain. Where that absorption is strong, the index is uncertain too, even at long wavelengths. In a magnet one shift for all transitions is crude, and those within an ion's own shell, which colour many such crystals, are missing. If p, d or f levels of Hg and Ir form a band edge, spin–orbit coupling mixes them, which can brighten a weak or forbidden transition, though not one that parity forbids.", "The order of its spins splits polarisations that the given structure makes alike, so the spread of the onsets is unsure, and the birefringence may owe something to that order.", "The remaining notes are on the crystal's structure and ground state.", "Without a U, the gap in r²SCAN of a compound with moments on an open d shell can be several times too narrow."]}, "run_times": {"this_property": ["HSE06 single point with band energies (20 atoms, 24 k-points, bands at 5 k-points, spin-polarised): 67 s on 16 vCPUs (Intel Xeon).", "r²SCAN single point with independent-particle optics (20 atoms, 162 k-points, 184 bands, k·p interpolation between the k-points, spin-polarised): 2.8 min on 16 vCPUs (Intel Xeon).", "r²SCAN single point with independent-particle optics (20 atoms, 162 k-points, 1 k-point for the optics, 56 empty bands, spin-polarised): 2.2 min on 16 vCPUs (Intel Xeon).", "Together these used 98 vCPU-minutes."]}}